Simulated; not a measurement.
{"formula": "FeTiSbO6", "space_group": "P4_2nm", "property": "infrared spectrum", "method": {"name": "r²SCAN+U (U = 2.5 eV on Fe and 1.4 eV on Ti), from the harmonic vibrations at Γ and the Born charges, with those charges from Berry phases, and with the electronic permittivity in HSE06", "program": "dft", "known_error": "In our tests of r²SCAN on 200 measured infrared and Raman lines of 41 crystals, half of the frequencies were within 1.6% and nine in ten within 7%, soft ones worst, but no intensity was compared with a measurement; none of those tests was on a magnet."}, "notes": ["In our tests HSE06's electronic permittivity was 5% below the measured one in MnO, and 7 to 25% below PBEsol+U's in four oxides.", "By symmetry, the optical modes are 3B1 + 9B2, seen in Raman spectra alone; 8A1 + 14E, seen in both Raman and infrared spectra; and 3A2, seen in neither.", "Only a few kinds of bond are examined in naming a mode's motion, so it may also stretch others.", "The magnetic order has less symmetry than the atoms, and the modes are averaged over its domains, so any splitting that it causes is left out.", "The lines are at their harmonic, transverse frequencies. Stability away from Γ wasn't calculated. Intensities are areas, averaged over directions and for a mole of the formula as it's written. A relative one has the largest as 100, and is null where symmetry forbids the line. Brackets give the direction of the field that is absorbed. Only the main shares of the kinetic energy are given.", "The values leave out spin–orbit coupling.", "The remaining notes are on the crystal's structure and ground state.", "In our tests on oxides, the gap in r²SCAN with a U missed measured ones by 0.5 eV on average, and was about as often too wide as too narrow.", "r²SCAN+U can choose the wrong magnetic order, or give one to a crystal that really has none."], "caution": "Some of these results are doubtful; see the notes after them.", "structure": {"cell": {"a": 4.633, "c": 9.134}, "sites": [["Fe", "2a", 0, 0, 0], ["Ti", "2a", 0, 0, 0.3304], ["Sb", "2a", 0, 0, 0.6666], ["O", "4c", 0.1919, 0.1919, 0.4989], ["O", "4c", 0.1963, 0.1963, 0.171], ["O", "4c", 0.1983, 0.1983, 0.8299]], "relaxed_in": "r²SCAN+U (U = 2.5 eV on Fe and 1.4 eV on Ti)", "starting_structure": "a calculated one from the Materials Project"}, "values": {"infrared_active_lines": 22, "strongest_line_cm-1": 233, "its_intensity_km_per_mol": 1798, "total_intensity_km_per_mol": 12360, "highest_polar_longitudinal_frequency_cm-1": 795, "lines": [{"frequency_cm-1": 111, "symmetry": "E (⊥ c)", "relative_intensity": 0, "raman_active": true, "kinetic_energy": "Sb 58%, Ti 33%"}, {"frequency_cm-1": 136, "symmetry": "E (⊥ c)", "relative_intensity": 0, "raman_active": true, "kinetic_energy": "Fe 70%"}, {"frequency_cm-1": 137, "symmetry": "B1", "relative_intensity": null, "raman_active": true, "kinetic_energy": "O 100%"}, {"frequency_cm-1": 166, "symmetry": "B2", "relative_intensity": null, "raman_active": true, "kinetic_energy": "Sb 50%, Fe 27%"}, {"frequency_cm-1": 209, "symmetry": "A2", "relative_intensity": null, "raman_active": false, "kinetic_energy": "O 100%"}, {"frequency_cm-1": 233, "symmetry": "E (⊥ c)", "relative_intensity": 100, "raman_active": true, "kinetic_energy": "Fe 65%, O 23%"}, {"frequency_cm-1": 254, "symmetry": "E (⊥ c)", "relative_intensity": 92, "raman_active": true, "kinetic_energy": "O 67%, Sb 24%"}, {"frequency_cm-1": 254, "symmetry": "A2", "relative_intensity": null, "raman_active": false, "kinetic_energy": "O 100%"}, {"frequency_cm-1": 273, "symmetry": "E (⊥ c)", "relative_intensity": 44, "raman_active": true, "kinetic_energy": "Ti 51%, O 42%"}, {"frequency_cm-1": 276, "symmetry": "B2", "relative_intensity": null, "raman_active": true, "kinetic_energy": "Sb 34%, Fe 34%, O 20%"}, {"frequency_cm-1": 297, "symmetry": "E (⊥ c)", "relative_intensity": 0, "raman_active": true, "kinetic_energy": "O 77%"}, {"frequency_cm-1": 298, "symmetry": "E (⊥ c)", "relative_intensity": 3, "raman_active": true, "kinetic_energy": "O 62%, Sb 20%, Ti 16%"}, {"frequency_cm-1": 307, "symmetry": "A1 (∥ c)", "relative_intensity": 51, "raman_active": true, "kinetic_energy": "Fe 67%, Sb 20%"}, {"frequency_cm-1": 333, "symmetry": "B2", "relative_intensity": null, "raman_active": true, "kinetic_energy": "Ti 48%, O 27%, Fe 25%"}, {"frequency_cm-1": 344, "symmetry": "E (⊥ c)", "relative_intensity": 17, "raman_active": true, "kinetic_energy": "Ti 35%, Fe 23%, O 22%"}, {"frequency_cm-1": 345, "symmetry": "B1", "relative_intensity": null, "raman_active": true, "kinetic_energy": "O 100%"}, {"frequency_cm-1": 357, "symmetry": "A1 (∥ c)", "relative_intensity": 94, "raman_active": true, "kinetic_energy": "Ti 71%, O 17%", "motion": "stretches Ti–O"}, {"frequency_cm-1": 374, "symmetry": "A1 (∥ c)", "relative_intensity": 92, "raman_active": true, "kinetic_energy": "O 50%, Sb 37%"}, {"frequency_cm-1": 387, "symmetry": "B1", "relative_intensity": null, "raman_active": true, "kinetic_energy": "O 100%"}, {"frequency_cm-1": 416, "symmetry": "E (⊥ c)", "relative_intensity": 0, "raman_active": true, "kinetic_energy": "O 96%", "motion": "stretches Ti–O"}, {"frequency_cm-1": 417, "symmetry": "A2", "relative_intensity": null, "raman_active": false, "kinetic_energy": "O 100%"}, {"frequency_cm-1": 431, "symmetry": "E (⊥ c)", "relative_intensity": 0, "raman_active": true, "kinetic_energy": "O 92%"}, {"frequency_cm-1": 472, "symmetry": "E (⊥ c)", "relative_intensity": 65, "raman_active": true, "kinetic_energy": "O 92%", "motion": "stretches Ti–O"}, {"frequency_cm-1": 496, "symmetry": "B2", "relative_intensity": null, "raman_active": true, "kinetic_energy": "O 95%"}, {"frequency_cm-1": 529, "symmetry": "A1 (∥ c)", "relative_intensity": 1, "raman_active": true, "kinetic_energy": "O 99%"}, {"frequency_cm-1": 539, "symmetry": "E (⊥ c)", "relative_intensity": 0, "raman_active": true, "kinetic_energy": "O 99%", "motion": "stretches Sb–O"}, {"frequency_cm-1": 567, "symmetry": "A1 (∥ c)", "relative_intensity": 7, "raman_active": true, "kinetic_energy": "O 98%"}, {"frequency_cm-1": 571, "symmetry": "E (⊥ c)", "relative_intensity": 21, "raman_active": true, "kinetic_energy": "O 92%", "motion": "stretches Sb–O"}, {"frequency_cm-1": 571, "symmetry": "B2", "relative_intensity": null, "raman_active": true, "kinetic_energy": "O 92%"}, {"frequency_cm-1": 604, "symmetry": "E (⊥ c)", "relative_intensity": 95, "raman_active": true, "kinetic_energy": "O 94%", "motion": "stretches Sb–O"}, {"frequency_cm-1": 617, "symmetry": "B2", "relative_intensity": null, "raman_active": true, "kinetic_energy": "O 99%", "motion": "stretches Sb–O and Ti–O"}, {"frequency_cm-1": 619, "symmetry": "A1 (∥ c)", "relative_intensity": 0, "raman_active": true, "kinetic_energy": "O 100%", "motion": "stretches Sb–O and Ti–O"}, {"frequency_cm-1": 682, "symmetry": "B2", "relative_intensity": null, "raman_active": true, "kinetic_energy": "O 77%", "motion": "stretches Ti–O"}, {"frequency_cm-1": 702, "symmetry": "A1 (∥ c)", "relative_intensity": 0, "raman_active": true, "kinetic_energy": "O 98%", "motion": "stretches Sb–O"}, {"frequency_cm-1": 709, "symmetry": "B2", "relative_intensity": null, "raman_active": true, "kinetic_energy": "O 85%", "motion": "stretches Sb–O"}, {"frequency_cm-1": 759, "symmetry": "A1 (∥ c)", "relative_intensity": 2, "raman_active": true, "kinetic_energy": "O 100%", "motion": "stretches Sb–O and Ti–O"}, {"frequency_cm-1": 793, "symmetry": "B2", "relative_intensity": null, "raman_active": true, "kinetic_energy": "O 97%", "motion": "stretches Sb–O and Ti–O"}]}, "ground_state": {"method": "r²SCAN+U", "program": "dft", "energy_above_hull_meV_per_atom": 6, "magnetic_order": "antiferromagnetic"}, "notes_on_the_results": {"notes": ["The second strongest line, at 604 cm⁻¹, is 95% as strong as the strongest, so a small error could make them change places.", "The Born charges, as means over directions and each element's atoms, are 4.08 for Fe, 6.02 for Ti, 5.40 for Sb and −2.58 for O. A line's dipole needn't follow from the mean Born charges, since their principal values run from −4.08 to −1.33 for O."]}, "run_times": {"this_property": ["r²SCAN+U finite-difference Γ-point phonons with their ground state (36 atoms, 32 k-points, spin-polarised): 32 min on 16 vCPUs (AMD EPYC).", "r²SCAN+U single point with Berry-phase polarisation, 55 runs (36 atoms, 112 k-points, spin-polarised): 73 s to 1.9 min each on 16 vCPUs (AMD EPYC), summing to 87 min.", "HSE06 single point (36 atoms, 12 k-points, spin-polarised): 83 s on 16 vCPUs (AMD EPYC).", "HSE06 DFPT permittivity and Born charges with their ground state (36 atoms, 12 k-points, further k-points of its own for the field's response, spin-polarised): 7.2 min on 32 vCPUs (AMD EPYC).", "Together these used 36 vCPU-hours."]}}